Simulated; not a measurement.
{"formula": "AlSb0.927N0.073", "space_group": "F-43m", "property": "random alloy", "of": {"alloy": "AlSb1-xNx", "x": 0.073}, "method": {"name": "r²SCAN+rVV10 on a special quasirandom cell of 110 atoms, at 0 K and without the entropy of mixing; the gap is HSE06's without spin–orbit coupling, self-consistent on one k-point, plus what a dense mesh adds in the end members, and with degenerate band edges averaged", "program": "The DFT code, and icet 4.0 for the arrangement", "known_error": "In our tests on 14 alloys of tetrahedral semiconductors, the gap (with spin–orbit coupling, where that was calculated) was on average 0.2 eV narrower than the measured one (mostly at low temperature)."}, "notes": ["In our tests two codes' mixing energies differed by up to 1.3 meV per atom, which here would be 0.04 eV in the interaction parameter.", "The cell holds only 4 N atoms, so it is a rough stand-in for a random alloy.", "The distances are means over each shared site's 4 nearest atoms.", "The formation energy is relative to fcc Al, rhombohedral Sb and N₂ molecules.", "Our list of phases has no other structure of this formula, so none was compared."], "structure": {"cell": {"a": 6.012}, "sites": [["Al", "4a", 0, 0, 0], [{"Sb": 0.927, "N": 0.073}, "4c", 0.25, 0.25, 0.25]], "relaxed_in": "r²SCAN+rVV10", "starting_structure": "one between the relaxed AlSb and AlN, both begun in the structure of AlSb, which is a measured one from the Crystallography Open Database"}, "values": {"band_gap_eV": 0.81, "band_gap_with_spin_orbit_eV": 0.66, "gap_type": null, "bowing_at_this_x_eV": null, "end_members_gaps_in_this_structure_eV": {"AlSb": 1.76, "AlN": 4.56}, "mixing_energy_meV_per_atom": 106.0, "interaction_parameter_eV_per_shared_site": 3.142, "formation_energy_eV_per_atom": -0.235, "density_g_per_cm3": 4.31, "volume_Å3_per_atom": 27.16, "volume_above_vegards_law_percent": -0.8, "mean_nearest_neighbour_distances_Å": {"Al–Sb": 2.66, "Al–N": 2.04}}, "ground_state": {"method": "r²SCAN+rVV10", "program": "dft", "energy_above_hull_meV_per_atom": 106}, "notes_on_the_results": {"notes": ["The conduction bottom has only 17% of its weight at Γ. So the gap is neither direct nor indirect, and may be that of an impurity level within AlSb's gap.", "The gap with spin–orbit coupling is HSE06's, less the 0.15 eV that the coupling takes from r²SCAN+rVV10's gap in this cell.", "The bowing has no value, since a band edge is unlike the end members'. Taken as they stand, the gaps would give 25.83 eV.", "That figure is of the gap at Γ, which is 2.32 eV in AlSb and 5.58 in AlN.", "The structure is the supercell's average, in AlSb's symmetry, and the atoms lie up to 0.79 Å from its sites. A learned potential took the relaxation's first steps, and DFT finished it."]}, "run_times": {"this_property": ["r²SCAN+rVV10 single point, 7 runs (2 atoms): from 3 s (6×6×6 k-mesh, spin-polarised) to 9 s (440 k-points) on 4 vCPUs, summing to 36 s.", "r²SCAN+rVV10 relaxation, 2 runs (2 atoms): 5 s (432 k-points, 5 steps) and 6 s (6×6×6 k-mesh, 4 steps) on 4 vCPUs.", "r²SCAN+rVV10 relaxation (110 atoms, 2×2×2 k-mesh, 5 steps): 2.7 min on 16 vCPUs (AMD EPYC).", "r²SCAN+rVV10 single point with band energies, 7 runs (2 atoms): from 3 s (432 k-points, bands at 6 k-points) to 4 s (55 k-points, bands at 6 k-points) on 4 vCPUs, summing to 26 s.", "r²SCAN+rVV10 single point with band energies (110 atoms, 1 k-point, bands at 11 k-points): 3.8 min on 16 vCPUs (Intel Xeon).", "r²SCAN+rVV10+SOC single point with band energies, 4 runs (2 atoms): from 4 s (5×5×5 k-mesh, bands at 9 k-points) to 9 s (5×5×5 k-mesh, with a search for the band edges over many further k-points) on 4 vCPUs (Intel Xeon), summing to 23 s.", "r²SCAN+rVV10+SOC single point with band energies (110 atoms, 1 k-point, bands at 1 k-point): 99 s on 16 vCPUs (AMD EPYC).", "The learned potential PET-MAD, first guess at the structure, which DFT may not use (2 atoms): 16 s on 4 vCPUs (AMD EPYC).", "The learned potential PET-MAD, relaxations of the shaken end members, with the choice of their supercell (110 atoms): 30 s on 4 vCPUs (Intel Xeon).", "HSE06 single point with band energies, 4 runs (2 atoms, bands at 6 k-points): from 4 s (6×6×6 k-mesh) to 11 s (55 k-points) on 16 vCPUs (Intel Xeon), summing to 25 s.", "icet and the learned potential PET-MAD, search for a special quasirandom structure, and its relaxation to start DFT from (110 atoms): 44 s on 4 vCPUs (Intel Xeon).", "HSE06 single point with unfolded bands (110 atoms, 1 k-point, bands at 3 k-points): 30 min on 32 vCPUs (AMD EPYC).", "HSE06 single point with unfolded bands (110 atoms, 1 k-point, bands at 1 k-point): 37 min on 60 vCPUs (Intel Xeon).", "Together these used 55 vCPU-hours.", "Of these, the runs added for a random alloy's supercell (methods run: r²SCAN+rVV10, a learned potential, HSE06, r²SCAN+rVV10+SOC) used 55 vCPU-hours.", "A calculation may also rest on runs that weren't added for it.", "Its runs, timed or not, include those on its pure end members."]}}